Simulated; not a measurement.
{"formula": "Ba2InSn2", "space_group": "C2/m", "property": "Mössbauer parameters", "of": {"nucleus": "119Sn"}, "method": {"name": "r²SCAN", "program": "dft", "known_error": "In our tests its isomer shifts missed 27 measured ones by 0.12 mm/s on average, and its splittings were typically a quarter off, and too large for tin(II)."}, "notes": ["The parameters are for atoms at rest. Velocities are for the γ ray of 23.87 keV. The splitting has the sign of eQVzz, for the excited level's tabulated quadrupole moment Q of −132 mb (Stone, IAEA, INDC(NDS)-0833, 2021). A site's number counts its element's sites in the structure's order.", "The isomer shift is against CaSnO₃ or SnO₂, from the density at the nucleus by a straight line that is fitted to the measured shifts of 27 sites. How well it ranks similar crystals hasn't been tested.", "Spin–orbit coupling is left out, which can move the gradients at and beside In and Sn. In our tests it moved some heavy elements' by next to nothing, and Bi's in Bi₂Se₃ by over half.", "Where the asymmetry is near 1, the signs and Vzz's axis say little."], "values": {"sites": {"Sn1": {"isomer_shift_mm_per_s": 2.2, "quadrupole_splitting_mm_per_s": 0.62, "Vzz_1e21_V_per_m2": -6.74, "asymmetry": 0.83, "Vzz_axis": "towards a neighbouring In"}, "Sn2": {"isomer_shift_mm_per_s": 2.04, "quadrupole_splitting_mm_per_s": 1.8, "Vzz_1e21_V_per_m2": -20.9, "asymmetry": 0.49, "Vzz_axis": "along b"}}, "mean_isomer_shift_mm_per_s": 2.12}, "structure": {"cell": {"a": 13.126, "b": 5.087, "c": 12.117, "beta": 117.13}, "sites": [["Ba", "4i", 0.0015, 0, 0.1657], ["Ba", "4i", 0.1801, 0, 0.6069], ["In", "4i", 0.3029, 0, 0.1523], ["Sn", "4i", 0.3377, 0, 0.9252], ["Sn", "4i", 0.4737, 0, 0.6095]], "relaxed_in": "r²SCAN", "starting_structure": "a calculated one from the Alexandria database"}, "ground_state": {"method": "r²SCAN", "program": "dft", "energy_above_hull_meV_per_atom": 34, "magnetic_order": "none"}, "notes_on_the_results": {"notes": ["By Löwdin's projections, Sn1's valence shell holds 1.39 s and 2.78 p electrons, of which the p orbital along the axis of Vzz holds 0.97 electrons, and the two across it 0.90 each on average; Sn2's valence shell holds 1.38 s and 2.94 p electrons, of which the p orbital along the axis of Vzz holds 1.16 electrons, and the two across it 0.89 each on average. These counts move charge from anions to cations, so they compare only between sites with like neighbours, and to about 0.03 electron. In our tests such counts followed large changes of a gradient, but not always those of about 10%. In a few test crystals an s electron was worth about +3.6 mm/s of shift, and a p electron −0.4."]}, "run_times": {"this_property": ["r²SCAN single point with electric field gradients, 2 runs (10 atoms): 23 s (540 k-points) and 34 s (1,200 k-points) on 16 vCPUs (AMD EPYC).", "r²SCAN single point (10 atoms, 288 k-points): 18 s on 16 vCPUs (AMD EPYC).", "Together these used 20 vCPU-minutes."]}}